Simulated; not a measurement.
{"formula": "NbO(PO4)", "space_group": "Pnma", "property": "electronic permittivity and Born charges", "method": {"name": "HSE06 perturbation theory, with the ions held, on the structure from r²SCAN", "program": "dft", "known_error": "In our tests of HSE06 on 19 crystals without moments, the electronic permittivity was typically 2% from the measured one, and at worst 35% too low."}, "notes": ["The indices and the reflectance, at normal incidence, hold well below the gap and above the vibrations, and the polarisability is by Clausius and Mossotti's relation. A single permittivity is a mean over directions, and the single index and the reflectance follow from the mean electronic permittivity. The principal indices are listed lowest first, and the birefringence is their spread.", "Tensors have x along a and y in the plane of a and b, and a Born tensor is that of the atom at its site's listed position, with a row for each direction of the field. An element's sites are numbered in the structure's order.", "The remaining notes are on the crystal's structure and ground state.", "The gap in r²SCAN is typically 20 to 30% too narrow, by our tests."], "caution": "Some of these results are doubtful; see the notes after them.", "structure": {"cell": {"a": 11.337, "b": 5.373, "c": 6.725}, "sites": [["Nb", "4c", 0.0624, 0.25, 0.1679], ["P", "4c", 0.3461, 0.25, 0.9726], ["O", "4a", 0, 0, 0], ["O", "4c", 0.2148, 0.25, 0.0286], ["O", "4c", 0.4179, 0.25, 0.1659], ["O", "8d", 0.1273, 0.5158, 0.3537]], "relaxed_in": "r²SCAN", "starting_structure": "a measured one from the Crystallography Open Database"}, "values": {"electronic_permittivity": 3.52, "refractive_index": 1.88, "principal_refractive_indices": [1.834, 1.866, 1.931], "birefringence": 0.096, "reflectance_below_the_gap": 0.093, "electronic_polarisability_Å3_per_formula_unit": 11.2, "electronic_permittivity_tensor": [[3.36, 0, 0], [0, 3.73, 0], [0, 0, 3.48]], "born_charges_e": [{"site": "Nb", "mean": 7.99, "tensor": [[7.05, 0, 0.3], [0, 9.12, 0], [0.2, 0, 7.79]]}, {"site": "P", "mean": 5.21, "tensor": [[5.6, 0, -0.14], [0, 4.7, 0], [-0.25, 0, 5.34]]}, {"site": "O1", "mean": -3.24, "tensor": [[-1.74, -1.42, -1.28], [-1.98, -4.96, -3.16], [-1.27, -2.28, -3.03]]}, {"site": "O2", "mean": -2.6, "tensor": [[-4.93, 0, 1.52], [0, -1.17, 0], [1.23, 0, -1.69]]}, {"site": "O3", "mean": -2.45, "tensor": [[-2.88, 0, -1.6], [0, -1.16, 0], [-2.07, 0, -3.31]]}, {"site": "O4", "mean": -2.46, "tensor": [[-1.55, -0.82, -0.66], [-0.75, -3.27, -1.57], [-0.67, -1.72, -2.56]]}]}, "ground_state": {"method": "r²SCAN", "program": "dft", "energy_above_hull_meV_per_atom": 0, "magnetic_order": "none"}, "notes_on_the_results": {"notes": ["The structure's stability wasn't tested in HSE06. In r²SCAN a vibration at Γ is imaginary, at 48i cm⁻¹."]}, "run_times": {"this_property": ["HSE06 single point (28 atoms, 12 k-points): 24 s on 16 vCPUs (AMD EPYC).", "HSE06 DFPT permittivity and Born charges with their ground state (28 atoms, 12 k-points): 6.8 min on 32 vCPUs (AMD EPYC).", "Together these used 3.7 vCPU-hours."]}}